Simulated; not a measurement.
{"formula": "Li2Si2O5", "space_group": "Ccc2", "property": "effective masses", "method": {"name": "r²SCAN without spin–orbit coupling or phonons, as the bare bands' conductivity masses, averaged over each edge's carriers at 300 K", "program": "The DFT code and BoltzTraP2 26.3.1", "known_error": "We have no test on bands as narrow as its holes', whose masses depend strongly on the functional, and whose real carriers often hop as small polarons, while in our tests the electrons' masses of 12 semiconductors were 8% off HSE06's."}, "notes": ["A carrier's mass is the harmonic mean over directions.", "The distance to the next band is the least at one k-point, among the states within 0.1 eV of the edge.", "Coordinates of k are in the reciprocal axes of the conventional cell.", "The remaining notes are on the crystal's structure and ground state.", "The gap in r²SCAN is typically 20 to 30% too narrow, by our tests."], "values": {"electron_mass_mₑ": 0.56, "electron_masses_by_direction_mₑ": {"along c": 0.54, "along a": 0.57, "along b": 0.58}, "electron_density_of_states_mass_mₑ": 0.56, "effective_density_of_conduction_states_at_300_K_per_cm3": 1e+19, "conduction_bottom_at": "Γ", "distance_to_the_next_conduction_band_eV": 2.52, "hole_mass_mₑ": 6.7, "hole_masses_by_direction_mₑ": {"along b": 4.3, "along c": 6.9, "along a": 15}, "hole_density_of_states_mass_mₑ": 12, "effective_density_of_valence_states_at_300_K_per_cm3": 1e+21, "valence_top_at": "near k = (0.39, 1, 0)", "distance_to_the_next_valence_band_eV": 0.0}, "structure": {"cell": {"a": 5.805, "b": 14.633, "c": 4.779}, "sites": [["Li", "8d", 0.1518, 0.0572, 0], ["Si", "8d", 0.1557, 0.3521, 0.5021], ["O", "4c", 0.25, 0.25, 0.5604], ["O", "8d", 0.0942, 0.3626, 0.1664], ["O", "8d", 0.169, 0.0713, 0.5972]], "relaxed_in": "r²SCAN", "starting_structure": "a measured one from the Crystallography Open Database"}, "ground_state": {"method": "r²SCAN", "program": "dft", "energy_above_hull_meV_per_atom": 0, "magnetic_order": "none"}, "run_times": {"this_property": ["r²SCAN single point with band energies, 2 runs (18 atoms, 48 k-points): 17 s (bands at 1 k-point) and 19 s (bands at 51 k-points) on 4 vCPUs (AMD EPYC).", "r²SCAN single point with band energies, 4 runs (18 atoms, 48 k-points): from 12 s (bands at 253 k-points) to 23 s (bands at 320 k-points) on 16 vCPUs (AMD EPYC), summing to 64 s.", "BoltzTraP2, band interpolation and Boltzmann transport (18 atoms, 6 bands, 547 irreducible k-points): 5 s on 4 vCPUs (Intel Xeon).", "Together these used 20 vCPU-minutes."]}}